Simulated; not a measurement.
{"formula": "MoC", "space_group": "P6_3/mmc", "property": "relaxed structure and ground state", "method": {"name": "PBE0", "program": "dft", "in_general": "The crystal is relaxed with density functional theory in a plane-wave PAW code, using PBE0, a hybrid functional with a quarter of exact exchange, with spin. DFT starts from a learned potential's guess (PET-MAD or PET-OMat) where that lies near the starting structure, and from the starting structure too where the guess goes far. A few collinear magnetic orders are tried wherever a moment survives, and the relaxation keeps the starting symmetry unless such an order lowers it. All this is at 0 K, for perfectly ordered crystals, without zero-point energy, spin–orbit coupling, a Hubbard U or long-range dispersion forces. Here r²SCAN relaxes each crystal first and searches its magnetic orders. PBE0 then relaxes it again on a coarser k-mesh, and its energy is corrected to the usual mesh by the change that r²SCAN shows between the two. In HSE06, where we tested it, that leaves an error of about 2 meV per atom in an insulator, and up to 20 in a metal. Where both functionals give a crystal no moments and a gap of over 0.15 eV, and r²SCAN shows that the coarser mesh displaces its structure, that is corrected in the same way."}, "notes": ["PBE0 began from r²SCAN's result, and ran on a coarser k-mesh. Its energy is corrected to the usual mesh by the change that r²SCAN shows between the two, which in a metal leaves it uncertain by 5 to 20 meV per atom."], "structure": {"cell": {"a": 3, "c": 10.491}, "sites": [["Mo", "4f", "1/3", "2/3", 0.6193], ["C", "2a", 0, 0, 0], ["C", "2c", "1/3", "2/3", 0.25]], "relaxed_in": "PBE0", "starting_structure": "a calculated one from the Materials Project", "before_relaxation": {"space_group": "P6_3/mmc", "cell": {"a": 2.993, "c": 10.93}, "sites": [["Mo", "4f", "1/3", "2/3", 0.6212], ["C", "2a", 0, 0, 0], ["C", "2c", "1/3", "2/3", 0.25]]}}, "values": {"volume_Å3_per_atom": 10.22, "density_g_per_cm3": 8.77, "formation_energy_eV_per_atom": 0.139, "band_gap_eV": 0.0, "magnetic_order": "none"}, "notes_on_the_results": {"notes": ["Relaxed MoC: space group P6_3/mmc, 8 atoms in the primitive cell, 10.22 Å³ per atom, 8.77 g/cm³", "Neighbours: Mo has 6 C (3 at 2.14 and 3 at 2.21 Å) and 10 Mo (1 at 2.74, 6 at 3.00 and 3 at 3.04 Å) [MoC₆ octahedron, angles 86 to 93°]. C1 has 6 Mo at 2.14 Å. C2 has 6 Mo at 2.21 Å.", "DFT ends in this structure both from the starting structure and from a learned potential's guess. Those two relaxations were in r²SCAN, from whose result PBE0 went on.", "Formation energy: 0.139 eV per atom, from bcc Mo (space group Im-3m) and graphite (space group P6_3/mmc).", "Magnetism: no moments. No lower state with moments came from a search in r²SCAN, or from a start with high spins in PBE0.", "r²SCAN had relaxed the crystal to 10.46 Å³ per atom.", "Band gap (PBE0): none, so it is a metal."]}, "run_times": {"this_calculation": ["The learned potential PET-MAD, first guess at the structure, which DFT may not use (8 atoms): 12 s on 4 vCPUs (AMD EPYC).", "r²SCAN single point, 12 runs (8 atoms): from 2 s (192 k-points) to 7 s (576 k-points, spin-polarised, light settings) on 4 vCPUs (AMD EPYC), summing to 59 s.", "r²SCAN single point, 2 runs (16 atoms, 288 k-points, spin-polarised, light settings): 8 to 9 s each on 16 vCPUs (Intel Xeon).", "r²SCAN relaxation, 2 runs (8 atoms): 5 s (243 k-points, 6 steps) and 9 s (576 k-points, 10 steps) on 4 vCPUs (AMD EPYC).", "r²SCAN relaxation (8 atoms, 1,280 k-points, 6 steps): 5 s on 16 vCPUs (Intel Xeon).", "PBE0 single point, 3 runs (8 atoms, 192 k-points): from 46 s to 71 s (spin-polarised) on 16 vCPUs, summing to 2.9 min.", "PBE0 relaxation (8 atoms, 192 k-points, 6 steps): 67 s on 16 vCPUs (AMD EPYC).", "Together these used 75 vCPU-minutes."]}}